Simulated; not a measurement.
{"formula": "Au8Ge2Bi", "space_group": "C2/m", "property": "electric field gradients and quadrupole couplings", "method": {"name": "r²SCAN", "program": "dft", "known_error": "These runs use's own PAW data, which differ from the ground state's."}, "notes": ["Spin–orbit coupling is left out, which can move the gradients at and beside Au and Bi. In our tests it moved some heavy elements' by next to nothing, and Bi's in Bi₂Se₃ by over half."], "caution": "Some of these results are doubtful; see the notes after them.", "values": {"sites": {"Au1": {"Vzz_1e21_V_per_m2": 12.3, "asymmetry": 0.29, "isotope": "197Au", "quadrupole_coupling_size_MHz": 163, "highest_NQR_line_MHz": 82.8}, "Au2": {"Vzz_1e21_V_per_m2": 10.7, "asymmetry": 0.48, "isotope": "197Au", "quadrupole_coupling_size_MHz": 141, "highest_NQR_line_MHz": 73.1}, "Au3": {"Vzz_1e21_V_per_m2": -14.3, "asymmetry": 0.36, "isotope": "197Au", "quadrupole_coupling_size_MHz": 189, "highest_NQR_line_MHz": 96.7}, "Au4": {"Vzz_1e21_V_per_m2": -17.8, "asymmetry": 0.54, "isotope": "197Au", "quadrupole_coupling_size_MHz": 235, "highest_NQR_line_MHz": 123}, "Ge": {"Vzz_1e21_V_per_m2": 4.47, "asymmetry": 0.99, "isotope": "73Ge", "quadrupole_coupling_size_MHz": 21.2, "highest_NQR_line_MHz": 3.23}, "Bi": {"Vzz_1e21_V_per_m2": -19.1, "asymmetry": 0.43, "Vzz_axis": "at 24° to its shortest bond (to Au)", "isotope": "209Bi", "quadrupole_coupling_size_MHz": 195, "highest_NQR_line_MHz": 32.0}}}, "structure": {"cell": {"a": 13.852, "b": 3.71, "c": 9.662, "beta": 116.91}, "sites": [["Au", "4i", 0.1247, 0, 0.4545], ["Au", "4i", 0.1821, 0, 0.9023], ["Au", "4i", 0.3237, 0, 0.7537], ["Au", "4i", 0.4801, 0, 0.26], ["Ge", "4i", 0.3304, 0, 0.3402], ["Bi", "2a", 0, 0, 0]], "relaxed_in": "r²SCAN", "starting_structure": "a calculated one from the Alexandria database"}, "ground_state": {"method": "r²SCAN", "program": "dft", "energy_above_hull_meV_per_atom": 105, "magnetic_order": "none"}, "notes_on_the_results": {"notes": ["The gradients are for atoms at rest. Vzz is the tensor's principal value of largest size. A coupling is the size of eQVzz/h, for the isotope's tabulated quadrupole moment Q (Stone, IAEA, INDC(NDS)-0833, 2021, and for Bi arXiv:2503.19488). A site's number counts its element's sites in the structure's order.", "At Bi, a coarser mesh of k-points changes the gradient by 9%.", "By Löwdin's projections in the DFT code, Bi's p orbital along the axis of Vzz holds 1.13 electrons, and the two across it 1.05 each on average. These counts move charge from anions to cations, so they compare only between sites with like neighbours, and to about 0.03 electron. In our tests an imbalance of under 0.2 electron followed the gradient poorly.", "The gradient at Au1, Au2, Au3 and Au4 is less sure than the known error says. Those of linear gold(I) were 11 to 38% too small, and those of square-planar gold(III) up to 1.9 mm/s off, most of all where the measured one is near zero.", "At Au1, Au2, Au3, Au4 and Ge, a coarser mesh of k-points may change the gradient by up to a quarter, or by 0.04 × 10²¹ V/m² where it is small.", "Where the asymmetry is near 1, Vzz's sign and axis say little.", "The remaining notes are on the crystal's structure and ground state.", "The crystal's relaxation moved far from the starting structure."]}, "run_times": {"this_property": ["r²SCAN single point with electric field gradients (11 atoms, 864 k-points): 62 s on 16 vCPUs (Intel Xeon).", "r²SCAN single point with electric field gradients on a coarser k-mesh as a check (11 atoms, 400 k-points): 54 s on 4 vCPUs (Intel Xeon).", "r²SCAN single point (11 atoms, 400 k-points): 24 s on 16 vCPUs (Intel Xeon).", "Together these used 27 vCPU-minutes."]}}